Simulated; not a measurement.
{"formula": "Zn4BeS5", "space_group": "I-4m2", "property": "lattice thermal conductivity", "of": {"temperature_K": 600}, "method": {"name": "the phonons' Boltzmann equation with three-phonon, four-phonon and isotope scattering, and wave-like tunnelling between branches, on forces from r²SCAN", "program": "The DFT code, phono3py 4.13 and FourPhonon 1.3, with our own scripts for the force constants", "known_error": "In our test of r²SCAN near 300 K on 44 crystals that are bonded in three dimensions, it lay typically 13% above single crystals' measured values and 50% above polycrystals', and one in ten was off by a factor of 2."}, "notes": ["Zn and Be are ordered here on sites with like surroundings, over which a real sample may mix them at random. The conductivity is the ordered model's. Scattering by disorder is left out, so the disordered alloy's may be several times lower, above all where it mixes unlike masses.", "The conductivity is a mean over directions, for the perfect lattice as it is at 0 K, whether or not that survives to this temperature.", "The force constants were fitted to the forces in 128 randomly displaced supercells, with Born charges found by perturbation theory with r²SCAN.", "The strongest bonds set the cubic forces' share, which says little of a loosely held atom.", "The carriers' medians are weighted by the heat that each mode carries, and that of the free path needn't be the product of the other two. These medians follow whichever modes still carry the heat, so more scattering can raise them.", "Branches are counted from the lowest at each wavevector.", "The phonons' mesh has 1,014 wavevectors, and a listed mode's share of the heat is that of all its equivalent wavevectors together. The modes nearest Γ also stand for the longer waves that the mesh misses, so their shares, and those of the lowest frequencies, depend on the mesh. The four-phonon rates are sampled at random, so the lifetime and share of a mode that is scattered mostly that way can be far off.", "Tunnelling between branches is in the conductivity, and is left out of the shares of the heat and of the medians.", "The grains' walls are taken to scatter every phonon. The values by axis within one grain have the bulk crystal's tunnelling.", "An element's sites are numbered in the order in which the structure lists them.", "Wavevectors q are in the reciprocal axes of the conventional cell.", "The remaining notes are on the crystal's structure and ground state.", "The gap in r²SCAN is typically 20 to 30% too narrow, by our tests."], "values": {"conductivity_W_per_m_K": 8.3, "conductivity_by_axis_W_per_m_K": {"a": 9.1, "b": 9.1, "c": 6.8}, "isotopically_pure_conductivity_W_per_m_K": 8.5, "conductivity_in_100_nm_grains_W_per_m_K": 4.2, "conductivity_by_axis_within_one_100_nm_grain_W_per_m_K": {"a": 5.0, "b": 5.0, "c": 2.7}, "frequency_below_which_heat_is_carried_in_100_nm_grains_cm-1": {"50%": 71, "90%": 158}, "percent_of_heat_by_the_lowest_three_branches_in_100_nm_grains": 57, "lattice_thermal_diffusivity_mm2_per_s": 3.8, "isochoric_heat_capacity_MJ_per_m3_K": 2.16, "heat_carriers": {"median_free_path_nm": 96, "median_speed_km_per_s": 3.0, "median_lifetime_ps": 26, "percent_of_heat_capacity_that_carries_half_the_heat": 0.52}, "frequency_below_which_heat_is_carried_cm-1": {"50%": 50, "90%": 107}, "percent_of_heat_by_frequency_cm-1": {"0 to 20": 6, "20 to 40": 30, "40 to 60": 26, "60 to 80": 18, "80 to 100": 9, "100 to 120": 3, "120 to 140": 2, "140 to 160": 1, "over 160": 5}, "percent_of_heat_by_branch": {"1": 29, "2": 23, "3": 23, "4": 5, "5": 5, "6": 2, "7 to 30": 13}, "modes_that_carry_the_most_heat": [{"branch": 2, "at": "q = (1/13, 0, 1/3)", "equivalent_wavevectors": 8, "frequency_cm-1": 24, "speed_km_per_s": 3.0, "lifetime_ps": 170, "percent_of_heat": 5.9}, {"branch": 3, "at": "q = (0, 0, 1/3)", "equivalent_wavevectors": 2, "frequency_cm-1": 23, "speed_km_per_s": 5.5, "lifetime_ps": 290, "percent_of_heat": 5.2}, {"branch": 3, "at": "q = (1/13, 0, 0)", "equivalent_wavevectors": 4, "frequency_cm-1": 41, "speed_km_per_s": 5.8, "lifetime_ps": 64, "percent_of_heat": 5.0}, {"branch": 1, "at": "q = (1/13, 0, 1/3)", "equivalent_wavevectors": 8, "frequency_cm-1": 23, "speed_km_per_s": 2.9, "lifetime_ps": 140, "percent_of_heat": 4.2}, {"branch": 1, "at": "q = (1/13, 1/13, 1/3)", "equivalent_wavevectors": 8, "frequency_cm-1": 31, "speed_km_per_s": 3.1, "lifetime_ps": 95, "percent_of_heat": 3.1}, {"branch": 1, "at": "q = (1/13, 0, 0)", "equivalent_wavevectors": 4, "frequency_cm-1": 18, "speed_km_per_s": 2.5, "lifetime_ps": 200, "percent_of_heat": 3.0}, {"branch": 3, "at": "q = (1/13, 0, 1/3)", "equivalent_wavevectors": 8, "frequency_cm-1": 51, "speed_km_per_s": 5.9, "lifetime_ps": 22, "percent_of_heat": 2.9}, {"branch": 2, "at": "q = (1/13, 0, 0)", "equivalent_wavevectors": 4, "frequency_cm-1": 26, "speed_km_per_s": 3.7, "lifetime_ps": 55, "percent_of_heat": 1.8}], "heat_capacity_weighted_anharmonic_linewidth_percent_of_frequency": 2.9, "cubic_forces_at_classical_thermal_displacements_percent_of_harmonic": 27, "four_phonon_percent_of_heat_carrying_phonons_scattering": 21, "tunnelling_percent_of_conductivity": 3}, "structure": {"cell": {"a": 3.726, "c": 26.625}, "sites": [["Zn", "4e", 0, 0, 0.1981], ["Zn", "4e", 0, 0, 0.4057], ["Be", "2a", 0, 0, 0], ["S", "2c", 0, 0.5, 0.25], ["S", "4f", 0, 0.5, 0.042], ["S", "4f", 0, 0.5, 0.6462]], "relaxed_in": "r²SCAN", "starting_structure": "a calculated one, made by putting other elements into a structure from the Materials Project or the Crystallography Open Database and relaxing it with the learned potential PET-OMat"}, "ground_state": {"method": "r²SCAN", "program": "dft", "energy_above_hull_meV_per_atom": 22, "magnetic_order": "none"}, "notes_on_the_results": {"notes": ["The conductivity would be 29% higher without four-phonon scattering, and 1% lower in the relaxation-time approximation.", "Our own correction for the longest sound waves, which phono3py's mesh samples poorly, gives 13% of the conductivity.", "Tunnelling isn't calculated again for the mean values without four-phonon scattering, with one isotope of each element and in grains, but is held at 0.24 W/(m K).", "By the fitted force constants, the lowest optical mode at Γ is 73 cm⁻¹, moving the atoms mostly perpendicular to c, with 75% of its kinetic energy on Zn (42% on Zn2 and 32% on Zn1) and 25% on S (10% on S3); and the lowest mode of the waves that double the cell, at the zone-boundary point q = (0, 0, 1), is 43 cm⁻¹, moving the atoms mostly perpendicular to c, with 69% of its kinetic energy on Zn (54% on Zn1 and 15% on Zn2) and 30% on S (15% on S3 and 11% on S1).", "A separate calculation of its harmonic spectrum, by frozen waves, found no imaginary mode at its own wavevectors."]}, "run_times": {"this_property": ["Drawing of randomly displaced supercells: 1 s on 4 vCPUs (AMD EPYC).", "r²SCAN single point, 122 runs: from 6 s (30 atoms, 20 k-points) to 29 s (50 atoms, 24 k-points) on 16 vCPUs (AMD EPYC), summing to 23 min.", "r²SCAN single point, 10 runs (30 atoms, 16 k-points): 14 to 19 s each on 4 vCPUs (AMD EPYC), summing to 2.9 min.", "r²SCAN DFPT permittivity and Born charges with their ground state (10 atoms, 49 k-points, further k-points of its own for the field's response): 43 s on 4 vCPUs (AMD EPYC).", "phono3py and FourPhonon, phonon Boltzmann transport with three-phonon scattering and randomly sampled four-phonon processes, after a fit of force constants to given forces (10 atoms, 1,014 three-phonon q-points): 3.7 min on 16 vCPUs (Intel Xeon).", "Together these used 7.3 vCPU-hours."]}}